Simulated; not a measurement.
{"formula": "HgZr(AsO4)2", "space_group": "C2/m", "property": "relaxed structure and formation energy", "method": {"name": "r²SCAN", "program": "dft", "known_error": "On oxides and halides in our tests, it missed measured formation enthalpies by 0.07 eV per atom and volumes by 1% on average. Its competing phases and elements may have used any of our builds. Put on one zero, their energies agreed within 0.13 meV per atom in nine of ten, but about one magnetic run in fifty ended in another state."}, "notes": ["A learned potential took the relaxation's first steps, and DFT finished it. No distortion of lower symmetry was looked for, except any that an order of spins or orbitals brings, so the crystal may be unstable against one.", "The values with spin–orbit coupling rest on a further run, with no atom moved. All the others leave it out.", "The hull is built from a list of measured and predicted phases of these elements, in the same method. Most of those were relaxed by a learned potential and then loosely by DFT, which in a few left the potential's cell as it was.", "In our tests the cohesive energies of 22 transition metals missed by 0.4 eV per atom on average, and a compound carries its elements' errors in proportion.", "A label such as O1 counts that element's sites, in the structure's order.", "Through its 6 O, Hg shares edges with 2 Zr, and corners with 6 As. Through its 6 O, Zr shares edges with 2 Hg, and corners with 6 As. Through its 4 O, As shares corners with 3 Hg and 3 Zr.", "Our list of phases has no other structure of this formula, so none was compared.", "The gap in r²SCAN is typically 20 to 30% too narrow, by our tests."], "structure": {"cell": {"a": 8.936, "b": 5.674, "c": 7.616, "beta": 99.95}, "sites": [["Hg", "2a", 0, 0, 0], ["Zr", "2c", 0, 0, 0.5], ["As", "4i", 0.3253, 0, 0.2772], ["O", "4i", 0.2105, 0, 0.4292], ["O", "4i", 0.2292, 0, 0.0656], ["O", "8j", 0.0629, 0.259, 0.6964]], "relaxed_in": "r²SCAN", "before_relaxation": {"source": "a calculated one, made by putting other elements into a structure from the Materials Project or the Crystallography Open Database and relaxing it with the learned potential PET-OMat", "space_group": "C2/m", "cell": {"a": 9.199, "b": 5.736, "c": 7.806, "beta": 100.77}, "sites": [["Hg", "2a", 0, 0, 0], ["Zr", "2c", 0, 0, 0.5], ["As", "4i", 0.3199, 0, 0.2805], ["O", "4i", 0.203, 0, 0.4262], ["O", "4i", 0.2263, 0, 0.0668], ["O", "8j", 0.0686, 0.258, 0.6915]]}}, "values": {"formation_energy_eV_per_atom": -1.804, "energy_above_hull_meV_per_atom": 0, "cohesive_energy_eV_per_atom": 4.69, "band_gap_eV": 3.43, "gap_is_direct": false, "least_direct_gap_eV": 3.7, "density_g_per_cm3": 4.97, "volume_Å3_per_atom": 15.85, "magnetic_order": "none", "formation_energy_with_spin_orbit_eV_per_atom": -1.803, "band_gap_with_spin_orbit_eV": 3.43, "least_direct_gap_with_spin_orbit_eV": 3.71, "dimensions_of_bonding": 3, "is_polar": false, "nearest_neighbours_Å": {"As–O": 1.67, "Hg–O": 2.02, "Zr–O": 2.04}, "neighbours": {"Hg": "6 O (2 at 2.02 and 4 at 2.88 Å, the nearest two 180° apart)", "Zr": "6 O (2 at 2.04 and 4 at 2.10 Å) [ZrO₆ octahedron]", "As": "4 O (1 at 1.67, 2 at 1.68 and 1 at 1.69 Å) [AsO₄ tetrahedron]", "O1": "1 As at 1.67 Å and 1 Zr at 2.04 Å (As–O–Zr 152°)", "O2": "1 As at 1.69 Å and 1 Hg at 2.02 Å (As–O–Hg 124°)", "O3": "1 As at 1.68 Å, 1 Zr at 2.10 Å (As–O–Zr 137°) and 1 Hg at 2.88 Å"}, "shortest_distances_of_other_pairs_Å": {"Hg–Zr": 3.81}, "lowest_mixture_of_other_formulas": [{"formula": "Zr2O(AsO4)2", "space_group": "C2/m", "share_of_atoms": 0.542, "formation_energy_eV_per_atom": -2.461, "structure_is_by_analogy": true}, {"formula": "Hg3(AsO4)2", "space_group": "P2_1/c", "share_of_atoms": 0.271, "formation_energy_eV_per_atom": -0.946, "structure_is_from": "the Materials Project"}, {"formula": "HgAs2O6", "space_group": "P-31m", "share_of_atoms": 0.188, "formation_energy_eV_per_atom": -1.137, "structure_is_from": "the Materials Project"}], "energy_above_that_mixture_meV_per_atom": -2}, "notes_on_the_results": {"notes": ["The formation energy is relative to solid Hg, ω-Zr (lower in r²SCAN than its usual form), black As (not its usual form) and O₂ molecules.", "No moments survive from a start with parallel spins.", "The band gap is indirect, from the zone-boundary point k = (1, 0, 0) to Γ. The least direct gap lies at Γ. Here k is in the reciprocal axes of the conventional cell."]}, "run_times": {"relaxation_and_ground_state": ["r²SCAN single point, 3 runs (12 atoms): from 8 s (36 k-points) to 20 s (196 k-points) on 4 vCPUs, summing to 39 s.", "r²SCAN relaxation (12 atoms, 48 k-points, 6 steps): 15 s on 4 vCPUs (AMD EPYC).", "r²SCAN single point with band energies, 2 runs (12 atoms, 48 k-points): 8 s (bands at 10 k-points) and 15 s (bands at 87 k-points) on 4 vCPUs (Intel Xeon).", "r²SCAN+SOC single point with band energies (12 atoms, 36 k-points, bands at 12 k-points): 11 s on 16 vCPUs (AMD EPYC).", "Together these used 8.1 vCPU-minutes."]}}